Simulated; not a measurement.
{"guest": "Ag", "face": "tetragonal WSi₂(112)", "about": "Ag in place of W, from the face inwards. That bears on whether it gathers at the face of a growing film of WSi2, or is buried in it. The face was cut from the crystal with a = 3.23, c = 7.86 Å, with Si outermost. Its outer atoms shift off their symmetric places, in patterns that lie within 0.02 eV a cell of one another.", "method": "Plane-wave PAW DFT in VASP 6.6.1, with its usual datasets at 450 eV. rev-vdW-DF2 made the structures, from the proposals of the learned potential PET-MAD. RPBE, BEEF-vdW and r²SCAN+rVV10 are single points on those, with all lengths scaled to each one's own lattice. The face is an ideal one, in a small cell with no other defect, and energies are electronic unless they say otherwise. The slab is W20Si48, 10.4 Å thick with its lowest 20 atoms held, in a cell of 0.83 nm² by 24 Å. Its k-mesh is 3×2 shifted for structures and 4×4 shifted for energies, which are extrapolated from a Gaussian smearing of 0.2 eV, and have a dipole correction. The slab's runs have no spin, and each state was tested for a magnet from one start in rev-vdW-DF2. Against rev-vdW-DF2's, lengths are +0.5% in RPBE, +0.0% in BEEF-vdW, -0.6% in r²SCAN+rVV10. The guest is counted from solid Ag, and the atom that it replaces from solid W, which needn't be in equilibrium with this compound.", "search": "One W atom was replaced in each of 3 of its planes. At each site, PET-MAD relaxed 32 starts up to 1.5 Å off the site, and DFT the lowest one or two that stayed within 2.4 Å of it and left the other atoms on theirs. Any structure in which whole planes of the film had slid was set aside, even if lower, since these values are for the unfaulted film. The guest may be lower between the atoms, on top of the face, or where a neighbour has filled the site, none of which is sought here, and nor is any barrier.", "known_errors": ["Our check against measurements, mostly quoted ones, had only lone atoms in pure metals, with no halogen and only two on a lattice site. It added the interstitials' zero-point energies. For the deepest H's energy against the enthalpy of solution in the bulk, in 14 cases (H), rev-vdW-DF2 was off by a mean 0.11 eV (24% of their mean size), and by 21% in the changes between them, which met our mark. The first figure is 42% in RPBE, 52% in BEEF-vdW and 23% in r²SCAN+rVV10. For the face's state against the deepest, beside the enthalpy of segregation, in 15 cases (C, S, Si and H), rev-vdW-DF2 was off by a mean 0.29 eV (23% of their mean size), and by 56% in the changes between them, which missed our mark. The first figure is 25% in RPBE, 25% in BEEF-vdW and 30% in r²SCAN+rVV10. Those on a lattice site were off by 0.70 eV (50%) and 0.75 eV (79%), against measurements that we had marked beforehand as weak.", "In random samples, the differences between a case's states and tops moved by a mean 0.01 eV (1% of their mean size) and at most 0.10 eV, in 174 cases, with two more k-points each way in rev-vdW-DF2. Lone atoms' formation energies then moved by a mean 0.01 eV (1% of their mean size) and at most 0.14 eV, in 171 cases. The Bader charges' grid wasn't tested.", "Our DFT code, a second code with its own datasets, differed on the energies between states and tops by a mean 0.02 eV (1% of their mean size) and at most 0.14 eV, in 122 cases, and in r²SCAN+rVV10 by a mean 0.02 eV (1% of their mean size) and at most 0.15 eV, in 122 cases. It didn't repeat the formation energies.", "On lattice sites, a larger slab moved those differences in rev-vdW-DF2 by a mean 0.11 eV (13% of their mean size) and at most 0.53 eV, in 18 cases, and the formation energies by a mean 0.09 eV (5% of their mean size) and at most 0.59 eV, in 20 cases.", "Between the atoms, a larger slab moved those differences in rev-vdW-DF2 by a mean 0.08 eV (4% of their mean size) and at most 0.37 eV, in 9 cases, and the formation energies by a mean 0.05 eV (4% of their mean size) and at most 0.20 eV, in 9 cases.", "With three times the starts, on the same potential, 1 of 119 states and 1 of 15 tops were new or over 0.05 eV lower."], "sites": [{"site_under_the_outermost_atoms_Å": 1.2, "the_guest_lies": "beside or over the vacancy, rather than in it", "formation_energy_eV": {"rev-vdW-DF2": 2.22, "RPBE": 2.22, "BEEF-vdW": 2.39, "r²SCAN+rVV10": 2.55, "range": "0.33 eV, 14% of their mean size", "signs": "agree"}, "energy_over_that_at_5.1_Å_eV": {"rev-vdW-DF2": -0.9, "RPBE": -1.02, "BEEF-vdW": -1.05, "r²SCAN+rVV10": -1.02, "range": "0.15 eV, 15% of their mean size", "signs": "agree"}, "in_rev-vdW-DF2": {"move_off_the_site_Å": 1.71, "height_over_the_clean_face's_outermost_atoms_Å": 0.46, "nearest_neighbours_Å": {"Si": [2.49, 2.51, 2.54, 2.62]}, "bader_charge_e": -0.2, "largest_move_of_a_film_atom_Å": 0.9, "it_and_its_neighbours_Å": "Ag 0.00 0.00 0.46; Si -0.50 2.38 -0.10; Si 2.26 -0.68 -0.40; Si -0.66 -2.45 0.42; Si -2.32 -0.76 -0.49"}}, {"site_under_the_outermost_atoms_Å": 3.1, "the_guest_lies": "in the site", "formation_energy_eV": {"rev-vdW-DF2": 2.59, "RPBE": 2.71, "BEEF-vdW": 2.9, "r²SCAN+rVV10": 2.98, "range": "0.39 eV, 14% of their mean size", "signs": "agree"}, "energy_over_that_at_5.1_Å_eV": {"rev-vdW-DF2": -0.52, "RPBE": -0.53, "BEEF-vdW": -0.53, "r²SCAN+rVV10": -0.59, "range": "0.07 eV, 13% of their mean size", "signs": "agree"}, "in_rev-vdW-DF2": {"move_off_the_site_Å": 0.06, "height_over_the_clean_face's_outermost_atoms_Å": -3.2, "nearest_neighbours_Å": {"Si": [2.6, 2.63, 2.65, 2.65, 2.66, 2.66, 2.73, 2.73, 2.99, 3.03]}, "bader_charge_e": -0.32, "largest_move_of_a_film_atom_Å": 0.34, "it_and_its_neighbours_Å": "Ag 0.00 0.00 -3.20; Si -0.01 0.01 -0.60; Si 0.00 -0.03 -5.83; Si 0.00 2.34 -4.45; Si 2.33 1.14 -3.76; Si 0.00 -2.33 -4.48; Si -2.33 1.14 -3.76; Si 2.35 -1.18 -2.49; Si -2.36 -1.17 -2.49; Si -0.01 2.41 -1.43; Si -0.01 -2.35 -1.29"}}, {"site_under_the_outermost_atoms_Å": 5.1, "the_guest_lies": "in the site", "formation_energy_eV": {"rev-vdW-DF2": 3.11, "RPBE": 3.24, "BEEF-vdW": 3.43, "r²SCAN+rVV10": 3.58, "range": "0.47 eV, 14% of their mean size", "signs": "agree"}, "in_rev-vdW-DF2": {"move_off_the_site_Å": 0.04, "height_over_the_clean_face's_outermost_atoms_Å": -5.08, "nearest_neighbours_Å": {"Si": [2.65, 2.69, 2.69, 2.69, 2.69, 2.69, 2.7, 2.72, 2.72, 2.74], "W": [3.22, 3.22, 3.23, 3.23]}, "bader_charge_e": -0.3, "largest_move_of_a_film_atom_Å": 0.15, "it_and_its_neighbours_Å": "Ag 0.00 0.00 -5.08; Si 0.00 -0.01 -7.73; Si 0.00 0.00 -2.39; Si 2.34 1.13 -5.75; Si -2.34 1.13 -5.75; Si -2.34 -1.13 -4.37; Si 2.34 -1.13 -4.37; Si 0.00 2.31 -3.68; Si 0.00 -2.32 -6.49; Si 0.00 -2.34 -3.70; Si 0.00 2.35 -6.48; W -2.28 1.13 -3.11; W 2.29 1.13 -3.11; W 2.29 -1.14 -7.05; W -2.29 -1.14 -7.05"}}], "run_times": ["rev-vdW-DF2 single points on a crystal at several volumes in VASP, 3 runs (1 to 3 atoms): 327 to 403 s each on 16 vCPUs (AMD EPYC, Intel Xeon).", "RPBE single points on a crystal at several volumes in VASP, 3 runs (1 to 3 atoms): 21 to 76 s each on 16 vCPUs (AMD EPYC, Intel Xeon).", "BEEF-vdW single points on a crystal at several volumes in VASP, 3 runs (1 to 3 atoms): 228 to 552 s each on 16 vCPUs (AMD EPYC, Intel Xeon).", "r²SCAN+rVV10 single points on a crystal at several volumes in VASP, 3 runs (1 to 3 atoms): 94 to 250 s each on 16 vCPUs (AMD EPYC).", "a search with the learned potential PET-MAD, 4 runs (68 atoms): 44 to 108 s each on 16 vCPUs (AMD EPYC, Intel Xeon).", "rev-vdW-DF2 relaxation of a slab in VASP, with the learned potential PET-MAD choosing the steps, 6 runs (68 atoms): 608 to 1,218 s each on 16 vCPUs (AMD EPYC, Intel Xeon).", "rev-vdW-DF2 single point on a slab in VASP, with Bader's charges by critic2, 4 runs (68 atoms): 468 to 640 s each on 16 vCPUs (AMD EPYC, Intel Xeon).", "RPBE, BEEF-vdW and r²SCAN+rVV10 single points on a slab in VASP, 4 runs (68 atoms): 2,645 to 3,207 s each on 16 vCPUs (AMD EPYC, Intel Xeon).", "rev-vdW-DF2 test for spin in VASP, 4 runs (68 atoms): 1,015 to 1,132 s each on 16 vCPUs (AMD EPYC, Intel Xeon)."]}